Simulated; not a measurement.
{"reaction": "MoH6 + NH3 → MoH5(NH2) + H2", "what": "Exchange of H in molybdenum hexahydride with NH3, in the gas", "ligands": {"NH2": "amido"}, "about": "Each species is calculated as one uncharged molecule in vacuum, in its lowest form found, whatever its form in a real solid, liquid or vapour. Molecules are chosen to fill series, and some have never been made.", "series": ["Exchange of X in MoX6 with NH3, in the gas"], "method": {"program": "The DFT code, in Gaussian basis sets, with all electrons and scalar relativity (X2C).", "structures": "Shapes, conformers and spins were searched with the learned potential OrbMol-v2. The lowest few of each spin were then relaxed in PBE0-D3(BJ), which also gave the harmonic vibrations. That used x2c-TZVPPall on C and H, and the energies' basis on other atoms.", "energies": "Single points on those structures, each with a search for lower electronic states, in x2c-TZVPPall (quadruple zeta from K on) with added diffuse functions, and with no counterpoise correction. Open shells are unrestricted, and so is a singlet where that lowers it. Each species has the spin that is lowest in ωB97M-V, which is the main method. ωB97M(2) is a double hybrid.", "CCSD(T)": "On restricted Hartree–Fock orbitals, in x2c-TZVPPall, plus MP2's change on going to x2c-QZVPPall with added diffuse functions. Hf to Hg instead have cc-pwCVTZ-PP and cc-pwCVQZ-PP, with core potentials. The valence is correlated, with any shells just under it, and the rest is frozen. It isn't extrapolated to a complete basis.", "thermal_terms": "An ideal gas at 1 bar, of rigid rotors with PBE0-D3(BJ)'s unscaled harmonic vibrations. The entropy of modes under about 100 cm⁻¹ is damped by Grimme's formula. Only one conformer counts, so entropies and free energies of floppy molecules are rough. All the methods share these terms, and the spin–orbit shift.", "charges_and_bond_orders": "Intrinsic charges and spin populations come from the DFT code's own form of intrinsic atomic orbitals, and bond orders are Wiberg–Mayer indices in similar orbitals.", "spin_orbit_coupling": "Its shift is that of self-consistent two-component PBE0, in a triple-zeta basis with spin–orbit core potentials on heavy atoms. A light degenerate radical has its first-order lowering instead, and a free F, Cl or Br atom has its hydride's shift plus that lowering (an atom's from the DFT code's built-in PBE atom)."}, "check_against_measurements": "This reaction counts as unchecked, as the check had too few cases like it. On 30 measured exchange enthalpies (nearly all the mean, per ligand, of replacing all of a centre's halides, methyls or hydrides with HF or water), ωB97M-V is off by a mean of 5 kJ/mol (11%), and passes the marks that were set beforehand.", "check_of_the_search": "Of 139 random reactions that were searched again, with 2.5 times the effort and other random starts, 0 of 263 species and 2 of 32 saddles came out over 4 kJ/mol lower. The largest fall in a barrier was 41 kJ/mol (13%). The reaction enthalpies moved by a mean of 0.1 kJ/mol (0.04%). That leaves out 1 whose repeat hadn't ended.", "products_less_reactants": {"enthalpy_at_298_K_kJ_per_mol": {"ωB97M-V": -87.0, "PBE0-D3(BJ)": -85.2, "r²SCAN-D4": -93.0, "ωB97M(2)": -95.4, "CCSD(T)": -91.8}, "agreement": "The 5 values agree on its sign. They span 10 kJ/mol, or 12% of ωB97M-V's.", "its_parts_kJ_per_mol": {"ωB97M-V electronic energy": -73.5, "spin–orbit shift": 0.1, "PBE0-D3(BJ) zero-point energy": -15.4, "heating to 298 K": 1.8}, "PBE0-D3(BJ)_entropy_at_298_K_J_per_mol_K": -20, "ωB97M-V_Gibbs_energy_at_1_bar_kJ_per_mol": {"298 K": -81, "500 K": -78, "700 K": -77}, "D3(BJ)_dispersion's_part_of_PBE0's_value_kJ_per_mol": -3.7}, "barrier": {"path": "One step, in the reactant's spin, in which one molecule of the co-reactant binds to the centre, and passes a hydrogen to the leaving ligand's donor atom. No other mechanism was searched, and one may be faster. Any complex of the two reactants isn't calculated here. Where a Lewis acid meets a base such as NH3 or H2O, the barrier from their complex can be higher by 100 kJ/mol or more.", "search": "It's the lowest found in 16 tries with the learned potential OrbMol-v2, refined in PBE0-D3(BJ). It was followed downhill to both sides in PBE0-D3(BJ) too.", "check_against_measurements": "This kind of step is unchecked, as the check had no such case. A check on 9 measured activation energies (of β-hydride elimination from alkyls of B, Al and Ga, and of the decay of SiH4, Si2H6 and GeH4) missed its marks, as only 5 gave a saddle in PBE0. With ωB97M-V added for such saddles, 9 of the same cases give one, and ωB97M-V is off by a mean of 10 kJ/mol (6.3%), and most on Si2H6, whose saddle lies under its products. Its changes between like molecules are 83% off, and too few are clear for a verdict.", "notes": ["The saddle lies below the separate reactants, which first bind to each other."], "from_the_separate_reactants_to_the_saddle_without_tunnelling": {"enthalpy_at_298_K_kJ_per_mol": {"ωB97M-V": -17.2, "PBE0-D3(BJ)": -29.1, "r²SCAN-D4": -29.8, "ωB97M(2)": -29.8, "CCSD(T)": -25.6}, "agreement": "The 5 values agree on its sign. They span 13 kJ/mol, or 73% of ωB97M-V's.", "its_parts_kJ_per_mol": {"ωB97M-V electronic energy": -9.0, "spin–orbit shift": 0.2, "PBE0-D3(BJ) zero-point energy": -3.5, "heating to 298 K": -5.0}, "PBE0-D3(BJ)_entropy_at_298_K_J_per_mol_K": -132, "ωB97M-V_Gibbs_energy_at_1_bar_kJ_per_mol": {"298 K": 22, "500 K": 48, "700 K": 74}, "D3(BJ)_dispersion's_part_of_PBE0's_value_kJ_per_mol": -6.2}, "saddle_in_PBE0-D3(BJ)": {"imaginary_wavenumber_cm⁻¹": 1037, "breaking": [{"bond": "N–H", "length_Å": 1.46, "order": 0.37}, {"bond": "Mo–H", "length_Å": 1.76, "order": 0.48}], "forming": [{"bond": "H–H", "length_Å": 1.004, "order": 0.41}, {"bond": "Mo–N", "length_Å": 2.088, "order": 0.65}], "moving_hydrogen's_intrinsic_charge_e": 0.17, "centre's_intrinsic_charge_e": 0.46, "atoms_Å": "Mo 0.000 0.000 0.000; H 0.625 0.248 -1.500; H -0.663 -1.341 -0.928; H 1.041 0.050 1.342; H 1.138 -1.079 -0.510; H 1.553 0.532 -0.141; H 0.215 -1.454 0.770; N -1.792 0.739 -0.775; H -1.342 -0.616 -1.075; H -2.696 0.579 -0.348; H -1.929 1.105 -1.705"}}, "rates": {"method": "Transition-state theory for this one path, with no tunnelling or recrossing, for a free precursor molecule in 100 Pa of the co-reactant. It's capped where the step or its reverse would outrun the collisions of hard spheres 5 Å across. Where the two bind by over about 90 kJ/mol, most of the precursor can be held as their complex, and reacts more slowly than this. It's the forward rate alone, in the high-pressure limit, so a small molecule at a reactor's pressure can be far slower, and a surface far faster. The rates aren't checked against measurements, and an error of 10 kJ/mol changes one 8-fold at 300 °C. The methods share their entropies, whose error can be tenfold too, and isn't in the spread.", "200 °C": {"log10_of_the_rate_per_s": {"ωB97M-V": 5.0, "PBE0-D3(BJ)": 6.4, "r²SCAN-D4": 6.4, "ωB97M(2)": 6.4, "CCSD(T)": 6.0}, "spread_across_methods_in_powers_of_ten": 1.4, "in_ωB97M-V": {"set_by": "the saddle", "ΔH_kJ_per_mol": -16, "log10_of_the_prefactor_of_exp(−ΔH/RT)_per_s": 3.2}}, "300 °C": {"log10_of_the_rate_per_s": {"ωB97M-V": 4.8, "PBE0-D3(BJ)": 5.9, "r²SCAN-D4": 6.0, "ωB97M(2)": 6.0, "CCSD(T)": 5.6}, "spread_across_methods_in_powers_of_ten": 1.1, "in_ωB97M-V": {"set_by": "the saddle", "ΔH_kJ_per_mol": -15, "log10_of_the_prefactor_of_exp(−ΔH/RT)_per_s": 3.4}}, "400 °C": {"log10_of_the_rate_per_s": {"ωB97M-V": 4.7, "PBE0-D3(BJ)": 5.6, "r²SCAN-D4": 5.7, "ωB97M(2)": 5.7, "CCSD(T)": 5.3}, "spread_across_methods_in_powers_of_ten": 1.0, "in_ωB97M-V": {"set_by": "the saddle", "ΔH_kJ_per_mol": -14, "log10_of_the_prefactor_of_exp(−ΔH/RT)_per_s": 3.6}}}, "species": [{"species": "MoH6", "name": "molybdenum hexahydride", "formula": "H6Mo", "spin": "singlet", "starts_relaxed": {"by the learned potential": 16, "by DFT, until clearly higher": 4}, "in_PBE0-D3(BJ)": {"bonds_to_the_centre": [{"ligand": "H", "count": 3, "distances_Å": {"Mo–H": 1.627}, "bond_order": 0.82, "relaxed_force_constant_N_per_m": 255, "ligand's_intrinsic_charge_e": -0.01}, {"ligand": "H", "count": 3, "distances_Å": {"Mo–H": 1.68}, "bond_order": 0.91, "relaxed_force_constant_N_per_m": 221, "ligand's_intrinsic_charge_e": -0.16}], "angles_degrees": {"H–Mo–H": [60, 63, 64, 114, 118]}, "centre's_charge_e": {"intrinsic": 0.51, "Bader": 1.36}, "dipole_moment_D": 1.74, "highest_filled_level_eV": -8.24, "orbital_gap_eV": 5.92, "zero_point_energy_kJ_per_mol": 117.4, "entropy_at_298_K_J_per_mol_K": 243, "strongest_harmonic_infrared_bands_[cm⁻¹,km/mol]": [[913, 203], [1089, 119], [1939, 435], [1949, 95], [2084, 88]], "atoms_Å": "Mo 0.000 0.000 0.000; H -0.700 -0.468 1.392; H 0.143 0.926 1.330; H 1.390 -0.856 -0.397; H 0.012 1.663 -0.243; H 0.927 -0.505 1.238; H -1.474 -0.797 -0.129"}}, {"species": "NH3", "name": "ammonia", "formula": "H3N", "smiles": "N", "spin": "singlet"}, {"species": "MoH5(NH2)", "name": "amidopentahydridomolybdenum", "formula": "H7MoN", "spin": "singlet", "starts_relaxed": {"by the learned potential": 24, "by DFT, until clearly higher": 1}, "in_PBE0-D3(BJ)": {"bonds_to_the_centre": [{"ligand": "H", "count": 1, "distances_Å": {"Mo–H": 1.62}, "bond_order": 0.82, "relaxed_force_constant_N_per_m": 259, "ligand's_intrinsic_charge_e": 0.0}, {"ligand": "H", "count": 2, "distances_Å": {"Mo–H": 1.646}, "bond_order": 0.78, "relaxed_force_constant_N_per_m": 236, "ligand's_intrinsic_charge_e": -0.05}, {"ligand": "H", "count": 2, "distances_Å": {"Mo–H": 1.698}, "bond_order": 0.81, "relaxed_force_constant_N_per_m": 208, "ligand's_intrinsic_charge_e": -0.2}, {"ligand": "NH2", "count": 1, "distances_Å": {"Mo–N": 1.9}, "bond_order": 1.12, "relaxed_force_constant_N_per_m": 395, "ligand's_intrinsic_charge_e": -0.22}], "angles_degrees": {"H–Mo–H": [58, 62, 68, 113, 120], "H–Mo–N": [77, 113, 119]}, "centre's_charge_e": {"intrinsic": 0.71, "Bader": 1.54}, "dipole_moment_D": 2.57, "highest_filled_level_eV": -7.65, "orbital_gap_eV": 5.67, "zero_point_energy_kJ_per_mol": 166.2, "entropy_at_298_K_J_per_mol_K": 285, "strongest_harmonic_infrared_bands_[cm⁻¹,km/mol]": [[394, 83], [770, 102], [1060, 114], [1908, 175], [1916, 142]], "atoms_Å": "Mo 0.000 0.000 0.000; H -0.023 -0.413 -1.566; H 1.369 -0.094 -0.910; H 0.022 1.118 -1.209; H -0.710 1.513 0.299; H 1.447 -0.428 0.778; N -1.262 -1.419 -0.061; H -1.693 -1.678 0.824; H -1.609 -1.989 -0.815"}}, {"species": "H2", "name": "hydrogen", "formula": "H2", "smiles": "[H][H]", "spin": "singlet"}], "run_times": ["search over shapes, conformers and spins, with the learned potential OrbMol-v2, 4 runs (2 to 9 atoms): 10 to 35 s each on 4 vCPUs (AMD EPYC, Intel Xeon).", "PBE0-D3(BJ) relaxations and vibrations, in the DFT code, 4 runs (2 to 9 atoms): 3 to 116 s each on 4 vCPUs (AMD EPYC).", "single points in four functionals, with PBE0's charges and bond orders, in the DFT code, 5 runs (2 to 11 atoms): 10 to 79 s each on 4 vCPUs (AMD EPYC).", "PBE0 single points without and with spin–orbit coupling, in the DFT code, 5 runs (2 to 11 atoms): 3 to 6 s each on 4 vCPUs (AMD EPYC).", "CCSD(T) in a triple-zeta basis, and MP2 in a quadruple-zeta one, in the DFT code, 3 runs (7 to 11 atoms): 12 to 40 s each on 8 vCPUs (AMD EPYC).", "CCSD(T) in a triple-zeta basis, and MP2 in a quadruple-zeta one, in the DFT code, 2 runs (2 to 4 atoms): 3 s each on 4 vCPUs (AMD EPYC).", "search for the saddle point, with the learned potential OrbMol-v2 (11 atoms): 89 s on 4 vCPUs (AMD EPYC).", "PBE0-D3(BJ) saddle search and vibrations, in the DFT code (11 atoms): 190 s on 4 vCPUs (AMD EPYC)."]}